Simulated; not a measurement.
{"formula": "NaCo2O4", "space_group": "Pmmn", "property": "relaxed structure and formation energy", "method": {"name": "r²SCAN+U (U = 2.3 eV on Co)", "program": "dft", "known_error": "On oxides and halides with a U in our tests, it missed measured formation enthalpies by 0.03 eV per atom and volumes by 1% on average. Its competing phases and elements may have used any of our builds. Put on one zero, their energies agreed within 0.13 meV per atom in nine of ten, but about one magnetic run in fifty ended in another state."}, "notes": ["A learned potential took the relaxation's first steps, and DFT finished it. No distortion of lower symmetry was looked for, except any that an order of spins or orbitals brings, so the crystal may be unstable against one.", "The energies of the metals with a U, and of O₂, F₂ and Cl₂, each have a shift that is fitted to measured formation enthalpies.", "A label such as Na1 counts that element's sites, in the structure's order.", "The formation energy is relative to bcc Na, Co's fitted energy and O₂'s fitted energy.", "Its gap is called direct or indirect in the zone of the magnetic cell, which is twice as large as the crystal's primitive cell and folds its bands.", "In our tests on oxides, the gap in r²SCAN with a U missed measured ones by 0.5 eV on average, and was about as often too wide as too narrow.", "r²SCAN+U can choose the wrong magnetic order, or give one to a crystal that really has none."], "caution": "Some of these results are doubtful; see the notes after them.", "structure": {"origin_choice": 2, "cell": {"a": 5.625, "b": 11.051, "c": 4.845}, "sites": [["Na", "2a", 0.25, 0.25, 0.1551], ["Na", "2b", 0.25, 0.75, 0.4821], ["Co", "4c", 0, 0, 0], ["Co", "4e", 0.25, 0.0026, 0.5015], ["O", "4e", 0.25, 0.0882, 0.8401], ["O", "4e", 0.25, 0.5857, 0.1667], ["O", "8g", 0.0014, 0.5892, 0.6708]], "relaxed_in": "r²SCAN+U (U = 2.3 eV on Co)", "before_relaxation": {"source": "a calculated one from the Materials Project", "space_group": "Pmmn", "origin_choice": 2, "cell": {"a": 5.585, "b": 10.994, "c": 4.84}, "sites": [["Na", "2a", 0.25, 0.25, 0.148], ["Na", "2b", 0.25, 0.75, 0.475], ["Co", "4c", 0, 0, 0], ["Co", "4e", 0.25, 0.0032, 0.5021], ["O", "4e", 0.25, 0.088, 0.8362], ["O", "4e", 0.25, 0.585, 0.1712], ["O", "8g", 0.0017, 0.5897, 0.666]]}}, "values": {"formation_energy_eV_per_atom": -1.334, "energy_above_hull_meV_per_atom": 0, "band_gap_eV": 1.32, "gap_is_direct": true, "least_direct_gap_eV": 1.32, "density_g_per_cm3": 4.52, "volume_Å3_per_atom": 10.76, "magnetic_order": "antiferromagnetic", "kind_of_order_is_decided_in_this_method": true, "net_moment_μB_per_formula_unit": 0.0, "dimensions_of_bonding": 3, "is_polar": false, "nearest_neighbours_Å": {"Co–O": 1.87, "Na–O": 2.35}, "neighbours": {"Na1 and Na2": "6 O at 2.35 to 2.44 Å [distorted NaO₆ trigonal prism]", "Co1 and Co2": "6 O at 1.87 to 1.91 Å [CoO₆ octahedron, angles 83 to 97°]", "O1 and O2": "3 Co at 1.88 to 1.89 Å and 1 Na at 2.35 to 2.37 Å", "O3": "3 Co (1 at 1.87, 1 at 1.90 and 1 at 1.91 Å) and 2 Na at 2.42 and 2.44 Å"}, "shortest_distances_of_other_pairs_Å": {"Na–Co": 2.79, "Co–Co": 2.8, "Na–Na": 3.32}, "lowest_mixture_of_other_formulas": [{"formula": "Na4Co7O14", "space_group": "P-6", "share_of_atoms": 0.893, "formation_energy_eV_per_atom": -1.368, "structure_is_from": "the Materials Project"}, {"formula": "Co3O4", "space_group": "Fd-3m", "share_of_atoms": 0.083, "formation_energy_eV_per_atom": -1.309, "structure_is_from": "the Materials Project"}, {"formula": "O2", "share_of_atoms": 0.024}], "energy_above_that_mixture_meV_per_atom": -3}, "measured": ["The measured magnetic order is antiferromagnetic, down to 30 K, by sodium NMR, on a powder (Pedrini et al., arXiv:cond-mat/0508091, 2005).", "The measured Néel temperature is 88 K, by NMR and magnetic susceptibility, on a powder (Pedrini et al., arXiv:cond-mat/0508091, 2005).", "A real order can be non-collinear, or repeat over a longer distance than any of the few arrangements that are calculated."], "notes_on_the_results": {"notes": ["The hull is built from a list of measured and predicted phases of these elements, in the same method. Most of those were relaxed by a learned potential and then loosely by DFT, which in a few left the potential's cell as it was. Where a further search of such a phase's structure and magnetic order ended lower and lowers the hull, that result counts.", "Through its 6 O, Na1 shares edges with 2 Na and 6 Co, and corners with 6 Co. Through its 6 O, Na2 shares faces with 2 Co, edges with 2 Na, and corners with 12 Co. Through its 6 O, Co1 shares edges with 2 Na and 6 Co, and corners with 4 Na. Through its 6 O, Co2 shares a face with 1 Na, edges with 1 Na and 6 Co, and corners with 5 Na.", "Another structure of this formula, one from the Materials Project in space group Pm, lies 24 meV per atom above the crystal.", "The relaxed crystal is itself among the listed phases, one from the Materials Project, and the Materials Project or the COD lists a sample in its space group.", "Occupations of the d shells' natural orbitals, out of 1 for each spin, with U = 2.3 eV on Co: Co1, majority 1.00 × 3, 0.55 × 2 and minority 0.99 × 2, 0.42, 0.41, 0.16; Co2, 0.99 × 2, 0.98, 0.34, 0.33 in both spins.", "The electrons with a U may settle in several states, and this is the lowest that a search found in this cell."]}, "run_times": {"relaxation_and_ground_state": ["The learned potential PET-OMat, first guess at the structure, which DFT may not use (28 atoms): 10 s on 4 vCPUs (AMD EPYC).", "r²SCAN+U single point, 17 runs: from 16 s (28 atoms, 36 k-points, light settings) to 5.0 min (28 atoms, 24 k-points, spin-polarised) on 4 vCPUs (AMD EPYC), summing to 26 min.", "r²SCAN+U single point, 29 runs (spin-polarised): from 10 s (28 atoms, 36 k-points, light settings) to 89 s (56 atoms, 72 k-points) on 16 vCPUs, summing to 17 min.", "r²SCAN+U search for the lowest filling of the orbitals, 3 runs (spin-polarised, light settings): from 2.2 min (56 atoms, 4 k-points) to 25 min (28 atoms, 8 k-points) on 4 vCPUs (AMD EPYC), summing to 37 min.", "r²SCAN+U relaxation, 2 runs (spin-polarised): 25 s (28 atoms, 36 k-points, 7 steps) and 64 s (56 atoms, 16 k-points, 5 steps) on 16 vCPUs (AMD EPYC).", "r²SCAN+U single point with band energies, 2 runs (56 atoms, 72 k-points, spin-polarised): 70 s (bands at 4 k-points) and 2.4 min (bands at 54 k-points) on 16 vCPUs (AMD EPYC).", "Together these used 10 vCPU-hours."]}}